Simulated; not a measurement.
{"formula": "TiMnRhGe", "space_group": "F-43m", "property": "lattice thermal conductivity", "of": {"temperature_K": 300}, "method": {"name": "the phonons' Boltzmann equation with three-phonon, four-phonon and isotope scattering, and wave-like tunnelling between branches, on forces from r²SCAN", "program": "The DFT code, phono3py 4.13 and FourPhonon 1.3, with our own scripts for the force constants", "known_error": "In our test of r²SCAN near 300 K on 44 crystals that are bonded in three dimensions, it lay typically 13% above single crystals' measured values and 50% above polycrystals', and one in ten was off by a factor of 2."}, "notes": ["The conductivity is a mean over directions, for the perfect lattice as it is at 0 K, whether or not that survives to this temperature.", "The force constants were fitted to the forces in 84 randomly displaced supercells, with Born charges found by perturbation theory with r²SCAN.", "The strongest bonds set the cubic forces' share, which says little of a loosely held atom.", "The carriers' medians are weighted by the heat that each mode carries, and that of the free path needn't be the product of the other two. These medians follow whichever modes still carry the heat, so more scattering can raise them.", "Branches are counted from the lowest at each wavevector.", "The phonons' mesh has 3,375 wavevectors, and a listed mode's share of the heat is that of all its equivalent wavevectors together. The modes nearest Γ also stand for the longer waves that the mesh misses, so their shares, and those of the lowest frequencies, depend on the mesh.", "The grains' walls are taken to scatter every phonon.", "The crystal is taken as perfectly ordered, and any mixing of its elements on one kind of site, as in a solid solution, would usually lower the conductivity, and greatly if their masses differ widely.", "Wavevectors q are in the reciprocal axes of the conventional cell.", "The remaining notes are on the crystal's structure and ground state.", "In an intermetallic compound, boride, carbide or silicide of a transition metal, the gap in r²SCAN can be too wide as well as too narrow."], "values": {"conductivity_W_per_m_K": 18, "isotopically_pure_conductivity_W_per_m_K": 19, "conductivity_in_100_nm_grains_W_per_m_K": 12, "frequency_below_which_heat_is_carried_in_100_nm_grains_cm-1": {"50%": 131, "90%": 248}, "percent_of_heat_by_the_lowest_three_branches_in_100_nm_grains": 64, "lattice_thermal_diffusivity_mm2_per_s": 6.1, "isochoric_heat_capacity_MJ_per_m3_K": 2.87, "heat_carriers": {"median_free_path_nm": 29, "median_speed_km_per_s": 3.0, "median_lifetime_ps": 10, "percent_of_heat_capacity_that_carries_half_the_heat": 3.4}, "frequency_below_which_heat_is_carried_cm-1": {"50%": 116, "90%": 238}, "percent_of_heat_by_frequency_cm-1": {"0 to 50": 16, "50 to 100": 22, "100 to 150": 28, "150 to 200": 12, "200 to 250": 14, "250 to 300": 4, "over 300": 3}, "percent_of_heat_by_branch": {"1": 22, "2": 22, "3": 29, "4": 2, "5": 5, "6": 4, "7 to 12": 16}, "modes_that_carry_the_most_heat": [{"branch": 3, "at": "q = (1/15, 1/15, 1/15)", "equivalent_wavevectors": 8, "frequency_cm-1": 42, "speed_km_per_s": 6.4, "lifetime_ps": 43, "percent_of_heat": 3.4}, {"branch": 3, "at": "q = (1/5, 1/15, 1/15)", "equivalent_wavevectors": 24, "frequency_cm-1": 79, "speed_km_per_s": 6.0, "lifetime_ps": 18, "percent_of_heat": 2.8}, {"branch": 3, "at": "q = (2/15, 0, 0)", "equivalent_wavevectors": 6, "frequency_cm-1": 49, "speed_km_per_s": 6.4, "lifetime_ps": 39, "percent_of_heat": 2.2}, {"branch": 2, "at": "q = (1/15, 1/15, 1/15)", "equivalent_wavevectors": 8, "frequency_cm-1": 23, "speed_km_per_s": 3.6, "lifetime_ps": 86, "percent_of_heat": 2.1}, {"branch": 1, "at": "q = (1/15, 1/15, 1/15)", "equivalent_wavevectors": 8, "frequency_cm-1": 23, "speed_km_per_s": 3.6, "lifetime_ps": 86, "percent_of_heat": 2.1}, {"branch": 3, "at": "q = (2/15, 2/15, 0)", "equivalent_wavevectors": 12, "frequency_cm-1": 68, "speed_km_per_s": 6.2, "lifetime_ps": 24, "percent_of_heat": 2.1}, {"branch": 3, "at": "q = (1/3, 1/15, 1/15)", "equivalent_wavevectors": 24, "frequency_cm-1": 120, "speed_km_per_s": 5.2, "lifetime_ps": 20, "percent_of_heat": 2.0}, {"branch": 3, "at": "q = (1/5, 1/5, 1/15)", "equivalent_wavevectors": 24, "frequency_cm-1": 102, "speed_km_per_s": 5.6, "lifetime_ps": 13, "percent_of_heat": 1.6}], "heat_capacity_weighted_anharmonic_linewidth_percent_of_frequency": 0.34, "cubic_forces_at_classical_thermal_displacements_percent_of_harmonic": 11, "four_phonon_percent_of_heat_carrying_phonons_scattering": 7, "tunnelling_percent_of_conductivity": 0}, "structure": {"cell": {"a": 5.942}, "sites": [["Ti", "4a", 0, 0, 0], ["Mn", "4c", 0.25, 0.25, 0.25], ["Rh", "4d", 0.75, 0.75, 0.75], ["Ge", "4b", 0.5, 0.5, 0.5]], "relaxed_in": "r²SCAN", "starting_structure": "a calculated one from the Open Quantum Materials Database"}, "ground_state": {"method": "r²SCAN", "program": "dft", "energy_above_hull_meV_per_atom": 134, "magnetic_order": "none"}, "notes_on_the_results": {"notes": ["The conductivity would be 9% higher without four-phonon scattering, and 2% lower in the relaxation-time approximation.", "Our own correction for the longest sound waves, which phono3py's mesh samples poorly, gives 6% of the conductivity.", "By the fitted force constants, the lowest optical mode at Γ is 214 cm⁻¹, with 72% of its kinetic energy on Ge and 22% on Rh; and the lowest mode of the waves that double the cell, at L, is 133 cm⁻¹, moving the atoms mostly across the wavevector, with 58% of its kinetic energy on Rh, 31% on Ge and 11% on Ti. A mode can be low because its atoms are heavy, so these shares needn't show which atom is held most loosely.", "A separate calculation of its harmonic spectrum, by frozen waves, found no imaginary mode at its own wavevectors."]}, "run_times": {"this_property": ["Drawing of randomly displaced supercells: 1 s on 4 vCPUs (Intel Xeon).", "r²SCAN single point, 86 runs: from 17 s (24 atoms, 54 k-points) to 1.8 min (32 atoms, 90 k-points) on 16 vCPUs (Intel Xeon), summing to 48 min.", "r²SCAN single point, 2 runs (16 atoms, 90 k-points): 26 s each on 4 vCPUs (AMD EPYC).", "r²SCAN DFPT permittivity and Born charges with their ground state (4 atoms, 9×9×9 k-mesh, further k-points of its own for the field's response): 53 s on 4 vCPUs (Intel Xeon).", "phono3py and FourPhonon, phonon Boltzmann transport with three-phonon scattering and randomly sampled four-phonon processes, after a fit of force constants to given forces (4 atoms, 3,375 three-phonon q-points): 93 s on 16 vCPUs (AMD EPYC).", "Together these used 13 vCPU-hours."]}}